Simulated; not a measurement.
{"formula": "InSb2Se", "space_group": "Cm", "property": "Mössbauer parameters", "of": {"nucleus": "121Sb"}, "method": {"name": "r²SCAN+rVV10", "program": "dft", "known_error": "In our tests its isomer shifts missed 16 measured ones by 0.5 mm/s on average, and its quadrupole couplings missed 83 measured ones of various elements, three of them Sb's, by 10% in the median."}, "notes": ["The parameters are for atoms at rest. Velocities are for the γ ray of 37.13 keV. The coupling is eQVzz, for the ground level's tabulated quadrupole moment Q of −543 mb (Stone, IAEA, INDC(NDS)-0833, 2021). A site's number counts its element's sites in the structure's order.", "The isomer shift is against InSb, from the density at the nucleus by a straight line that is fitted to the measured shifts of 16 sites. In our tests that line put InSb itself at +0.47 mm/s, and not at zero. How well it ranks similar crystals hasn't been tested.", "Spin–orbit coupling is left out, which can move the gradients at and beside In and Sb. In our tests it moved some heavy elements' by next to nothing, and Bi's in Bi₂Se₃ by over half."], "values": {"sites": {"Sb1": {"isomer_shift_mm_per_s": -1.64, "quadrupole_coupling_mm_per_s": 2.3, "Vzz_1e21_V_per_m2": -5.24, "asymmetry": 0.4, "Vzz_axis": "at 72° to its shortest bond (to Sb)"}, "Sb2": {"isomer_shift_mm_per_s": -1.33, "quadrupole_coupling_mm_per_s": 1.27, "Vzz_1e21_V_per_m2": -2.9, "asymmetry": 0.56, "Vzz_axis": "at 60° to its shortest bond (to Sb)"}, "Sb3": {"isomer_shift_mm_per_s": -3.6, "quadrupole_coupling_mm_per_s": 2.21, "Vzz_1e21_V_per_m2": -5.04, "asymmetry": 0.42, "Vzz_axis": "at 51° to its shortest bond (to Sb)"}, "Sb4": {"isomer_shift_mm_per_s": -3.53, "quadrupole_coupling_mm_per_s": -9.02, "Vzz_1e21_V_per_m2": 20.6, "asymmetry": 0.29, "Vzz_axis": "towards a neighbouring Se"}}, "mean_isomer_shift_mm_per_s": -2.52}, "structure": {"cell": {"a": 14.335, "b": 4.212, "c": 7.913, "beta": 106.58}, "sites": [["In", "2a", 0, 0, 0], ["In", "2a", 0.2546, 0, 0.7437], ["Sb", "2a", 0.1058, 0, 0.4034], ["Sb", "2a", 0.3578, 0, 0.1379], ["Sb", "2a", 0.4933, 0, 0.4934], ["Sb", "2a", 0.7428, 0, 0.2357], ["Se", "2a", 0.6131, 0, 0.9224], ["Se", "2a", 0.8629, 0, 0.6793]], "relaxed_in": "r²SCAN+rVV10", "starting_structure": "a calculated one from the Alexandria database"}, "ground_state": {"method": "r²SCAN+rVV10", "program": "dft", "energy_above_hull_meV_per_atom": 95, "magnetic_order": "none"}, "notes_on_the_results": {"notes": ["By Löwdin's projections, Sb1's valence shell holds 1.66 s and 3.28 p electrons, of which the p orbital along the axis of Vzz holds 1.13 electrons, and the two across it 1.07 each on average; Sb3's valence shell holds 1.82 s and 3.04 p electrons, of which the p orbital along the axis of Vzz holds 1.07 electrons, and the two across it 0.99 each on average; Sb4's valence shell holds 1.81 s and 2.95 p electrons, of which the p orbital along the axis of Vzz holds 0.83 electrons, and the two across it 1.06 each on average. These counts move charge from anions to cations, so they compare only between sites with like neighbours, and to about 0.03 electron. In our tests such counts followed large changes of a gradient, but not always those of about 10%. In a few test crystals an s electron was worth about −19 mm/s of shift, and a p electron +1."]}, "run_times": {"this_property": ["r²SCAN+rVV10 single point with electric field gradients, 2 runs (8 atoms): 33 s (864 k-points) and 50 s (1,760 k-points) on 16 vCPUs (AMD EPYC).", "r²SCAN+rVV10 single point (8 atoms, 432 k-points): 30 s on 16 vCPUs (AMD EPYC).", "Together these used 30 vCPU-minutes."]}}